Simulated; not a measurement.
{"formula": "WO3", "space_group": "P-42_1m", "property": "surface energy and band edges", "of": {"face": "(1 0 1)", "termination": "half a plane of O, with W at 0.27 Å beneath it as cut"}, "method": {"name": "r²SCAN on a slab", "program": "dft"}, "notes": ["The cut leaves half of one plane on each side, and a face that ends in a whole plane can have very different values.", "The cut breaks 12.4 W–O (2.01 to 2.15 Å) bonds per nm², for the two new faces together.", "The slab is bare and stoichiometric. A learned potential (PET-OMat) chose its cut and starting positions, from which r²SCAN relaxed it.", "The values leave out spin–orbit coupling.", "The remaining notes are on the crystal's structure and ground state.", "The gap in r²SCAN is typically 20 to 30% too narrow, by our tests."], "caution": "Some of these results are doubtful; see the notes after them.", "structure": {"cell": {"a": 7.563, "c": 3.901}, "sites": [["W", "4e", 0.2309, 0.7309, 0.0599], ["O", "4e", 0.2437, 0.7437, 0.5093], ["O", "8f", 0.0057, 0.2509, 0.005]], "relaxed_in": "r²SCAN", "starting_structure": "a calculated one from the Materials Project", "slab": {"atoms": 64, "thickness_A": 13.9, "surface_cell": {"a": 7.56, "b": 8.51, "gamma": 90.0}}}, "values": {"surface_energy_J_per_m2": null, "ionisation_energy_eV": null, "electron_affinity_eV": null}, "ground_state": {"method": "r²SCAN", "program": "dft", "energy_above_hull_meV_per_atom": 0, "magnetic_order": "none"}, "notes_on_the_results": {"notes": ["More than 3.5 Å below the face, neighbouring atoms move 0.5 Å against each other as the slab relaxes, so it may no longer be a piece of this crystal. So its figures are unreliable, and none is given as a value."], "on_the_method": {"known_error": "None applies, since it gives no value."}}, "run_times": {"this_property": ["The learned potential PET-OMat, first guess at the structure, which DFT may not use (16 atoms): 10 s on 4 vCPUs (AMD EPYC).", "The learned potential PET-OMat, screening and relaxations of candidate slabs, 4 runs (at most 128 atoms): from 2.6 min (1 face) to 14 min (11 faces) on 16 vCPUs, summing to 26 min.", "r²SCAN relaxation in a fixed cell, 5 runs (cell with vacuum): from 16 s (48 atoms, 9 k-points, 6 steps) to 86 s (96 atoms, 9 k-points, 11 steps) on 16 vCPUs (AMD EPYC), summing to 4.0 min.", "r²SCAN single point, 5 runs (cell with vacuum): from 12 s (64 atoms, 4 k-points) to 44 s (96 atoms, 9 k-points) on 16 vCPUs (AMD EPYC), summing to 2.0 min.", "r²SCAN single point, 5 runs: from 8 s (16 atoms, 63 k-points) to 21 s (48 atoms, 9 k-points, cell with vacuum) on 4 vCPUs (AMD EPYC), summing to 77 s.", "r²SCAN single point with band energies, 2 runs (9 k-points, cell with vacuum): 37 s (80 atoms, bands at 10 k-points) and 70 s (96 atoms, bands at 16 k-points) on 16 vCPUs (AMD EPYC).", "r²SCAN single point with band energies, 2 runs (16 atoms, bands at 1 k-point): 7 s (54 k-points) and 7 s (32 k-points) on 4 vCPUs (AMD EPYC).", "HSE06 single point with band energies (16 atoms, 54 k-points, bands at 1 k-point): 19 s on 16 vCPUs (AMD EPYC).", "HSE06 single point, 2 runs (4 k-points, cell with vacuum): 5.2 min (48 atoms) and 12 min (64 atoms) on 16 vCPUs (AMD EPYC).", "Together these used 14 vCPU-hours.", "These runs were for 3 cuts of its faces together."]}}